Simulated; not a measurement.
{"formula": "BiScO3", "space_group": "R3c", "property": "point defect", "of": {"defect": "Sn on Bi's site"}, "method": {"name": "r²SCAN supercell at one k-point, searched from several starting structures in PBEsol, relaxed in VASP, given its energies by single points in our DFT code, corrected for its size, and set against HSE06's band edges", "program": "VASP 6.6.1 for the supercells' structures, with our DFT code for their energies, our DFT code for the band edges and the permittivity, and pydefect 0.10.1 for the correction", "known_error": "Twenty donors' levels were 0.15 eV from measured ones on average, but the seven deeper than 0.1 eV were 0.4 off and the worst 1.4; formation energies were 0.5 eV off for Schottky and Frenkel pairs, nearly all in halides, and a like calculation of neutral oxygen vacancies was 0.8 eV off. All those tests but the oxygen vacancies' had VASP's energies for the supercells, and not our DFT code's. The cells weren't relaxed again in our DFT code, which would usually change the energies only slightly. A capture's relaxation and emission peak are more sensitive to that."}, "notes": ["Charges from +1 to −1 were calculated, in a supercell of 60 atoms whose images lie 10.0 Å apart. There, at one mean-value k-point, away from Γ, VASP relaxed nine defect structures with PBEsol, and then, with r²SCAN, the best at each charge that the defect held. A relaxation stops, often at its first step in the second functional, once it is predicted to gain under 4 meV more in the first or 8 meV in the second, and that gain is counted. One that runs out of steps may have up to 50 meV left. The size correction (after Kumagai and Oba) uses a static permittivity of 26 to 40 by axis.", "Only the nearest neighbours are listed, so longer bonds may be left out. In such a compound of Bi, HSE06's gap may be too wide as well as too narrow, and the levels' depths err with it. The edges' error also passes into the formation energies of charged states, and of those with a shallow or localised carrier.", "The remaining notes are on the crystal's structure and ground state.", "With spin–orbit coupling a gap in r²SCAN is usually too narrow, so it needn't be nearer the real one than the gap without."], "caution": "Some of these results are doubtful; see the notes after them.", "values": {"host_band_gap_eV": 4.29, "stable_charges": [1, -1], "transition_levels": [{"charges": "+1/-1", "above_valence_band_eV": 2.43, "below_conduction_band_eV": 1.86}], "formation_energy_with_fermi_level_at_valence_band_top_eV": {"+1": -0.8, "0": 2.08, "-1": 4.06}, "formation_energy_with_fermi_level_in_mid_gap_eV": 1.34, "growth_for_these_energies": {"favours_the_defect": "most", "chemical_potentials_from_elements_at_0_K_eV": {"Sn": -1.5, "Bi": 0.0}, "in_equilibrium_with": ["the phases into which the crystal would decompose, in its place", "elemental Bi", "solid Bi₂O₃ from the Materials Project", "solid Bi₂Sn₂O₇ from OQMD"]}, "capture_of_a_carrier": {"charge_before": 0, "captures": "electron", "zero_phonon_line_eV": 2.31, "relaxation_energy_eV": 1.18, "mean_phonon_energy_meV": 48, "huang_rhys_factor": 24.8, "classical_barrier_to_nonradiative_capture_eV": 0.27, "emission_peak_if_radiative_eV": 1.13, "emission_width_at_300_K_eV": 0.65}}, "structure": {"cell": {"a": 5.756, "c": 14.423}, "sites": [["Bi", "6a", 0, 0, 0], ["Sc", "6a", 0, 0, 0.2148], ["O", "18b", 0.1013, 0.359, 0.2772]], "relaxed_in": "r²SCAN", "starting_structure": "a calculated one from the Materials Project"}, "ground_state": {"method": "r²SCAN", "program": "our DFT code", "energy_above_hull_meV_per_atom": 27, "magnetic_order": "none"}, "notes_on_the_results": {"notes": ["Aligned by the mean electrostatic potential, HSE06's valence-band top lies 0.51 eV below r²SCAN's, and its conduction-band bottom 0.20 eV above r²SCAN's, whose gap is 3.58 eV with the supercell's settings. These values leave out spin–orbit coupling, which narrows the ground state's gap by 0.46 eV. Unless it is said below, a deep level stays put while those edges move, so its depth changes by that edge's shift.", "The formation energies and levels are from single points in our DFT code with r²SCAN, at the same k-point, on the structures that VASP relaxed: the perfect cell's and the defect's at charges of +1, 0 and −1. The elements' energies are our DFT code's too, as the chemical potentials are. The structures, the spins, the orbitals that decide which states count and the relaxation that follows a capture are VASP's. So are r²SCAN's own gap and band edges above, and the energy by which the perfect crystal traps a carrier, which therefore compares only roughly with the energies here.", "The level (+1/−1) takes more than one electron at once (negative U), and there the charge 0 lies 0.45 eV higher.", "At a charge of −1, it has 6 O at 2.29 to 2.69 Å, where Bi had 6 O at 2.26 to 2.56 Å. At a charge of +1, it has 6 O at 2.15 Å, where Bi had 6 O at 2.26 to 2.56 Å.", "These energies put the crystal 27 meV per atom above its competing phases of other formulas, which is within the functional's error, so it is taken as level with them, which narrows the chemical potentials' range or fixes them.", "At a charge of 0 the defect can capture an electron from the conduction-band bottom, which frees 2.31 eV. The atoms then move, by 2.8 amu^½ Å in mass-weighted distance, and give 1.18 eV to phonons, so the emission peaks at 1.13 eV. Of that relaxation, 0.31 eV is the correction for the cell's size, mostly for the ions' polarisation beyond it. The motion and its forces are only those within the cell. By the forces that set off that motion, the phonons' mean energy is 48 meV, and so the Huang–Rhys factor is 25. That makes the band 0.56 eV wide at half its height in the cold, and 0.65 eV at 300 K. The two states' parabolas cross 0.27 eV up, which is the classical barrier to capture without light. Any error in HSE06's gap passes into these energies. This capture is at the level (0/−1), 1.98 eV above the valence-band top and 2.31 eV below the conduction-band bottom. That isn't among the levels above, since the state at a charge of 0 misses being stable by 0.45 eV where it comes nearest. In that state, with one unpaired electron and 41% of the atoms' spin on one Sn, it has 6 O at 2.19 to 2.45 Å, where Bi had 6 O at 2.26 to 2.56 Å. Stiff modes rule the phonons' mean energy, so the Huang–Rhys factor is a lower bound. The electron is taken from its band's edge, though by this method it first traps itself in this crystal, by 0.46 eV, which would lower the zero-phonon line by as much. In our tests in GaN, this method's emission peaks were 0.15 to 0.9 eV too low.", "O₂ is taken as no richer than at 1000 K and 1 bar, and all else is at 0 K. With the Fermi level less than 0.80 eV above the valence-band top, or less than 0.23 eV below the conduction-band bottom, its energy is below zero, so it would form until it had pushed the Fermi level back.", "Another form of this crystal is 2 meV per atom lower, so this one may be unstable to a distortion that this supercell can't hold.", "The remaining notes are on the crystal's structure and ground state.", "Without spin–orbit coupling, a wide gap in r²SCAN of an oxide of Bi is typically within about 10% of the measured edge of absorption."]}, "run_times": {"this_property": ["Our DFT code, r²SCAN single point, 5 runs: from 10 s (10 atoms, 4×4×4 k-mesh) to 39 s (60 atoms, 1 k-point, spin-polarised) on 4 vCPUs (Intel Xeon), summing to 2.0 min.", "Our DFT code, HSE06 single point with band energies (10 atoms, 50 k-points, bands at 4 k-points): 23 s on 16 vCPUs (AMD EPYC).", "Our DFT code, r²SCAN single point with band energies (10 atoms, 5×5×5 k-mesh, bands at 4 k-points): 6 s on 4 vCPUs (AMD EPYC 9R45).", "Our DFT code, r²SCAN DFPT Γ-point phonons, permittivity and Born charges with their ground state (10 atoms, 4×4×4 k-mesh, further k-points of its own for the field's response): 18 s on 16 vCPUs (AMD EPYC).", "pydefect, finite-size charge corrections, 10 runs: 2 to 3 s each on 4 vCPUs, summing to 27 s.", "Its runs, timed or not, include those on the perfect crystal, and any on an element, but not those behind its hull of competing phases."]}}